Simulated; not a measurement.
{"formula": "BaClF", "space_group": "P4/nmm", "property": "the elastic constants, and the bulk, shear and Young's moduli", "method": {"name": "small strains, starting from the crystal as relaxed in RPBE", "program": "our DFT code", "run_in": "RPBE", "as_run": ["Our DFT code strained the relaxed crystal, in RPBE."], "in_general": "The cell is strained slightly along each independent direction, its atoms are relaxed, and the elastic constants are read from the stresses, in the ground state's own method and magnetic order. The moduli are Hill's means for a dense polycrystal at 0 K. They say how a perfect crystal gives at first, and nothing of when it yields or breaks. Our DFT code, VASP or ABINIT gives the forces and stresses, and our own scripts fit the constants to them. Outside our DFT code they also relax the atoms, and they correct VASP's stress for its cutoff."}, "notes": ["Our DFT code strained the relaxed crystal, in RPBE."], "values": {"bulk_modulus_in_GPa": 33, "shear_modulus_in_GPa": 15, "Young's_modulus_in_GPa": 38}, "structure": {"origin_choice": 2, "cell": {"a": 4.521, "c": 7.495}, "sites": [["Ba", "2c", 0.25, 0.25, 0.2027], ["Cl", "2c", 0.25, 0.25, 0.6464], ["F", "2a", 0.75, 0.25, 0]], "relaxed_in": "RPBE", "starting_structure": "a measured one from the Crystallography Open Database"}, "notes_on_the_results": {"notes": ["Elastic constants in GPa (atoms relaxed under strains of about 1%, x along a and y in the plane of a and b): C₁₁ = 56.2, C₁₂ = 18.2, C₁₃ = 25.9, C₃₃ = 45.4, C₄₄ = 14.9, C₆₆ = 15.9.", "A polycrystal, by Hill's mean: bulk modulus 33.1 GPa, shear modulus 14.7 GPa, Young's modulus 38.4 GPa, Poisson's ratio 0.31."]}, "run_times": {"this_calculation": ["Our DFT code, RPBE relaxation in a fixed cell for the elastic constants, 5 runs (6 atoms, 128 k-points): from 2 s (1 step) to 18 s (5 steps) on 4 vCPUs, summing to 50 s."]}}